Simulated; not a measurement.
{"formula": "TmNiO3", "space_group": "Pnma", "property": "band gap", "method": {"name": "HSE06, without phonons or spin–orbit coupling", "program": "our DFT code", "known_error": "In our tests on 44 magnetic insulators of 3d metals, HSE06 missed the measured gap, mostly an edge of absorption, by 0.7 eV on average, and was usually too wide."}, "notes": ["The least direct gap is taken within one spin.", "HSE06's band edges were sought on its k-mesh, at points where the ground state's bands lie at or near their edges, and where its own levels pointed to a narrower gap. So a place that symmetry doesn't fix is usually taken from those bands, and is only rough.", "Real 4f levels can lie within the gap, and absorb light below it.", "HSE06 can hold up moments and open a false gap in a compound that is really a metal, as many with one d electron or a mixed valence are.", "Coordinates of k are in the reciprocal axes of the conventional cell.", "The remaining notes are on the crystal's structure and ground state.", "Tm is calculated as trivalent, with its 4f electrons held in the core, so their moment and levels are left out. Its PAW file is pslibrary's, regenerated with an added f projector that was set by agreement with VASP.", "r²SCAN+U can choose the wrong magnetic order, or give one to a crystal that really has none."], "caution": "The crystal's structure or ground state is in some doubt; see the notes after the results.", "structure": {"cell": {"a": 5.524, "b": 7.306, "c": 5.095}, "sites": [["Tm", "4c", 0.0814, 0.25, 0.4771], ["Ni", "4a", 0, 0, 0], ["O", "4c", 0.4661, 0.25, 0.6106], ["O", "8d", 0.1907, 0.5541, 0.6923]], "relaxed_in": "r²SCAN+U (U = 2.4 eV on Ni)", "starting_structure": "a calculated one from the Materials Project"}, "values": {"band_gap_eV": 0.11, "gap_type": "indirect", "valence_top_at": "near k = (0, 0.06, 0.27)", "conduction_bottom_at": "Γ", "least_direct_gap_eV": 0.15, "least_direct_gap_at": "near k = (0, 0, 0.22)", "sizes_of_the_largest_moments_within_atomic_spheres_μB": {"Ni": 1.02}}, "ground_state": {"method": "r²SCAN+U", "program": "our DFT code", "energy_above_hull_meV_per_atom": 0, "band_gap_eV": 0.0, "magnetic_order_without_4f_moments": "ferromagnetic"}, "notes_on_the_results": {"notes": ["Both edges belong to the majority spin.", "The remaining notes are on the crystal's structure and ground state.", "The crystal comes out as a metal with its U, which suits insulators: a U favours moments, and an order of charges or orbitals that would open a gap can be missed."]}, "run_times": {"this_property": ["Our DFT code, HSE06 single point with band energies, 5 runs (20 atoms, 90 k-points, spin-polarised): from 10 min (bands at 1 k-point) to 32 min (bands at 16 k-points) on 16 vCPUs (AMD EPYC), summing to 1.7 h.", "Our DFT code, PBEsol+U single point, 2 runs (20 atoms, 18 k-points, spin-polarised): 15 to 23 s each on 4 vCPUs (AMD EPYC).", "Our DFT code, PBEsol+U search for the lowest filling of the orbitals (20 atoms, 18 k-points, spin-polarised, light settings): 96 s on 4 vCPUs (AMD EPYC).", "Together these used 27 vCPU-hours."]}}